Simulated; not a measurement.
{"formula": "Ti8MoSb2", "space_group": "Immm", "property": "Bader charges", "method": {"name": "r²SCAN, with Bader's analysis of the density", "program": "our DFT code", "known_error": "In our tests on over 100 crystals, our DFT code's and VASP's mean charges of an element differed by 0.01 e in the median, and by about 0.3 e at most, in perchlorates, where our DFT code's match a calculation with all the electrons."}, "notes": ["A Bader charge is not an oxidation state: in a salt it's usually smaller, and in an alloy it also counts how the atoms share the space.", "Our own script averages the atoms' charges, and gives any maximum of the density on a bond between two like atoms of a non-metal or metalloid to those atoms.", "Electrons between the atoms, as in an electride, count as an atom's unless the density has a maximum there.", "The values leave out spin–orbit coupling."], "caution": "The crystal's structure or ground state is in some doubt; see the notes after the results.", "structure": {"cell": {"a": 4.682, "b": 6.253, "c": 13.443}, "sites": [["Ti", "4g", 0, 0.251, 0], ["Ti", "4i", 0, 0, 0.1707], ["Ti", "8l", 0, 0.2414, 0.3608], ["Mo", "2b", 0, 0.5, 0.5], ["Sb", "4j", 0.5, 0, 0.3166]], "relaxed_in": "r²SCAN", "starting_structure": "a calculated one from the Alexandria database"}, "values": {"mean_charges_e": {"Ti": 0.75, "Mo": -2.18, "Sb": -1.89}, "mean_basin_volumes_Å3": {"Ti": 13.7, "Mo": 26.9, "Sb": 30.3}}, "ground_state": {"method": "r²SCAN", "program": "our DFT code", "energy_above_hull_meV_per_atom": 77, "magnetic_order": "antiferromagnetic"}, "notes_on_the_results": {"notes": ["The remaining notes are on the crystal's structure and ground state.", "Only some starts reach its moments, and DFT often gives such a metal moments that the real one lacks, so this one's may not be real."]}, "run_times": {"this_property": ["Our DFT code, r²SCAN single point with Bader charges (11 atoms, 480 k-points, spin-polarised): 2.2 min on 16 vCPUs (AMD EPYC)."]}}